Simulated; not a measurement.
{"formula": "Ca4MgAu", "space_group": "C2/c", "property": "electric field gradients and quadrupole couplings", "method": {"name": "r²SCAN", "program": "dft", "known_error": "These runs use's own PAW data, which differ from the ground state's."}, "notes": ["The gradients are for atoms at rest. Vzz is the tensor's principal value of largest size. A coupling is the size of eQVzz/h, for the isotope's tabulated quadrupole moment Q (Stone, IAEA, INDC(NDS)-0833, 2021). A site's number counts its element's sites in the structure's order.", "Spin–orbit coupling is left out, which can move the gradients at and beside Au. In our tests it moved some heavy elements' by next to nothing, and Bi's in Bi₂Se₃ by over half."], "caution": "Some of these results are doubtful; see the notes after them.", "values": {"sites": {"Ca1": {"Vzz_1e21_V_per_m2": -1.18, "asymmetry": 0.13, "isotope": "43Ca", "quadrupole_coupling_size_MHz": 1.17, "highest_NQR_line_MHz": 0.25}, "Ca2": {"Vzz_1e21_V_per_m2": 1.09, "asymmetry": 0.14, "isotope": "43Ca", "quadrupole_coupling_size_MHz": 1.08, "highest_NQR_line_MHz": 0.23}, "Mg": {"Vzz_1e21_V_per_m2": -0.61, "asymmetry": 0.16, "isotope": "25Mg", "quadrupole_coupling_size_MHz": 2.91, "highest_NQR_line_MHz": 0.87}, "Au": {"Vzz_1e21_V_per_m2": 5.12, "asymmetry": 0.41, "Vzz_axis": "along b", "isotope": "197Au", "quadrupole_coupling_size_MHz": 67.7, "highest_NQR_line_MHz": 34.8}}}, "structure": {"cell": {"a": 9.494, "b": 13.898, "c": 6.501, "beta": 110.32}, "sites": [["Ca", "8f", 0.1096, 0.1711, 0.0567], ["Ca", "8f", 0.2169, 0.4196, 0.364], ["Mg", "4e", 0, 0.6231, 0.25], ["Au", "4e", 0, 0.0009, 0.25]], "relaxed_in": "r²SCAN", "starting_structure": "a calculated one from the Alexandria database"}, "ground_state": {"method": "r²SCAN", "program": "dft", "energy_above_hull_meV_per_atom": 71, "magnetic_order": "none"}, "notes_on_the_results": {"notes": ["At Au, a coarser mesh of k-points changes the gradient by 6%.", "By Löwdin's projections in the DFT code, Au's d orbitals hold 9.69 electrons, and dxy + dx²−y² − (dxz + dyz)/2 − dz² is +0.02, with z along the axis of Vzz. These counts move charge from anions to cations, so they compare only between sites with like neighbours, and to about 0.03 electron. A positive imbalance makes Vzz more positive, but uneven p orbitals, which aren't counted, often outweigh it.", "The gradient at Au is less sure than the known error says. Those of linear gold(I) were 11 to 38% too small, and those of square-planar gold(III) up to 1.9 mm/s off, most of all where the measured one is near zero.", "At Ca1, Ca2 and Mg, a coarser mesh of k-points may change the gradient by up to a quarter, or by 0.04 × 10²¹ V/m² where it is small.", "The remaining notes are on the crystal's structure and ground state.", "The crystal lies 71 meV per atom above another structure of this formula, one from Alexandria in space group F-43m."]}, "run_times": {"this_property": ["r²SCAN single point with electric field gradients (12 atoms, 490 k-points): 77 s on 4 vCPUs (AMD EPYC).", "r²SCAN single point with electric field gradients on a coarser k-mesh as a check (12 atoms, 216 k-points): 61 s on 4 vCPUs (Intel Xeon).", "r²SCAN single point (12 atoms, 216 k-points): 23 s on 16 vCPUs (Intel Xeon).", "Together these used 15 vCPU-minutes."]}}